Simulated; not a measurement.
{"formula": "La4Rh2Ga", "space_group": "Cc", "property": "Bader charges", "method": {"name": "r²SCAN, with Bader's analysis of the density", "program": "our DFT code", "known_error": "In our tests on over 100 crystals, our DFT code's and VASP's mean charges of an element differed by 0.01 e in the median, and by about 0.3 e at most, in perchlorates, where our DFT code's match a calculation with all the electrons."}, "notes": ["Sites are numbered by element in the order of the structure's list, and are given only where an element's atoms differ by 0.05 e or more.", "A Bader charge is not an oxidation state: in a salt it's usually smaller, and in an alloy it also counts how the atoms share the space.", "Our own script averages the atoms' charges, and gives any maximum of the density on a bond between two like atoms of a non-metal or metalloid to those atoms.", "Electrons between the atoms, as in an electride, count as an atom's unless the density has a maximum there."], "structure": {"cell": {"a": 8.829, "b": 15.268, "c": 7.141, "beta": 127.62}, "sites": [["La", "4a", 0, 0.0311, 0], ["La", "4a", 0.0349, 0.4658, 0.8497], ["La", "4a", 0.313, 0.1827, 0.5467], ["La", "4a", 0.4702, 0.2728, 0.1735], ["Rh", "4a", 0.1788, 0.3437, 0.223], ["Rh", "4a", 0.259, 0.0907, 0.8981], ["Ga", "4a", 0.2561, 0.3685, 0.6483]], "relaxed_in": "r²SCAN", "starting_structure": "a calculated one from the Alexandria database"}, "values": {"mean_charges_e": {"La": 1.16, "Rh": -1.71, "Ga": -1.22}, "charges_of_unlike_sites_e": {"La1": 1.13, "La2": 1.12, "La3": 1.17, "La4": 1.23, "Rh1": -1.65, "Rh2": -1.78}, "mean_basin_volumes_Å3": {"La": 25.2, "Rh": 30.1, "Ga": 29.6}}, "ground_state": {"method": "r²SCAN", "program": "our DFT code", "energy_above_hull_meV_per_atom": 30, "magnetic_order": "none"}, "run_times": {"this_property": ["Our DFT code, r²SCAN single point with Bader charges (14 atoms, 245 k-points): 42 s on 16 vCPUs (AMD EPYC)."]}}